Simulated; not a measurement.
{"case": "Te in place of Si at the interface of SiO₂ on Si(110), graded model", "method": "The results below are calculated by density functional theory, and not measured. Each follows the name of its functional. The learned potential PET-MAD relaxed 288 starting structures. From its lowest, undistorted sites and displacements of the best, r²SCAN in our DFT code (PAW, 500 eV, Gaussian smearing of 0.1 eV) relaxed 39 to 0.02 eV/Å on a shifted 3×3 k-mesh, and gave the listed sites' values on 6×5. The slab has a dipole correction. Its two ends are held, at the distance that PET-MAD's relaxation or else the clean cell gave, unless r²SCAN's stress across it was over 0.3 GPa and so reset that. HSE06, also in our DFT code, ran on the whole cell at r²SCAN's structures. Its value is its difference from r²SCAN on 3×3, added to r²SCAN's. Taking that on 2×2 instead moves the energies and shifts that are given by up to 0.01 eV. For the lower density, each region's lowest site, and any undistorted rival of a distorted one, were relaxed again by r²SCAN in a wider cell, with spin where they had it and values on 3×3. So were other listed sites of the main sites' sort, lowest first, for as long as the small cell put one over 0.1 eV under the wider cell's lowest so far, but for any that our test marks as bonding across the cell. The meshes leave a change of under about 0.03 eV between the densities unresolved. A site has spin only where a moment is given. Nothing has spin–orbit coupling.", "check_against_measurements": "This method failed its check against measurements: at Si/SiO₂, r²SCAN missed six segregation energies from silicon's interior by 0.46 eV (root mean square), binding all five donors and acceptors 0.4 to 0.5 eV too weakly, and HSE06 did no better. Four energies that involve the oxide's interior put the dopant 2.5 to 4.6 eV too high there, and five potential steps missed measured changes in the band offset, mostly at unknown densities of dopant, by 1.06 eV, against 0.64 eV for guessing no change. No measurement tested the offsets themselves, which site is lowest, or any interface but SiO₂ on Si and on SiC.", "numerical_checks": "In 13 cases at insulators, r²SCAN single points in VASP came within 0.06 eV of our DFT code's for one segregation energy each and any shift, and a finer k-mesh moved those by up to 0.03 eV. A longer search found no lower site for that energy, but for a form of Se in Si that only a dense sheet can take.", "limits": "This is one ordered interface at 0 K, with one dopant atom in each cell. It has no steps, dislocations, vacancies, clusters or second phases, which can dominate a real sample, and nothing tests whether so much of the dopant would dissolve.", "interface": "Calculated figures here are r²SCAN's, unless another method is named. The slab has 30 Å of Si(110), at r²SCAN's lattice constant (a = 5.444 Å), under 16 Å of SiO₂. The oxide is one small network of SiO₄ tetrahedra, of about 2.3 g/cm³ on average, which stands in for the glass but repeats with the cell. The middle of its widest cage is about 2.9 Å from the nearest atom. No bond dangles, and hydrogen closes both outer faces. The cell has six Si atoms that bond both to O and to the semiconductor, with which they are counted. They lie over 1.9 Å of height, and of them four have one O neighbour and two have three O neighbours. Three O atoms each bridge two of them. It is from 176 networks that were annealed by switching bonds under a model of springs. Of the denser ones with this bonding, the learned potential PET-MAD picked and annealed four of low energy, and r²SCAN's energies chose among those. A real interface has many local structures, and this is only one. It was relaxed in r²SCAN with its top free, and its outer atoms at both ends are held from then on. Two dozen coolings of 3 ps with PET-MAD, which began at 700 to 1900 K, all returned to it.", "definitions": "The segregation energy is that of the cell with Te on the lowest site found at the interface, less that with it on the lowest found in one side's interior, both in place of Si. It is negative where the dopant prefers the interface, which reaches from about 4.1 Å under the boundary to 3.4 Å over it. The boundary is the height at which Si, below, meets SiO₂. The energies in sites count from that lowest site at the interface. Every cell is neutral and has one dopant, so in an interior too the dopants form a sheet. Its carriers can pass to the other side, 1 to 2 nm away, so that reference isn't a bulk crystal's at a set Fermi level. The shift, or potential step, is the rise that the dopant gives to the bands of SiO₂ against those of Si, from the electrostatic potential at each side's deep atoms. Te was also tried in place of O or as an interstitial, with DFT only where the potential put that near the lowest. Sites that replace different atoms are compared at the chemical potentials that the crystals Si and SiO₂ set, which is the oxygen-poor limit, with silica or germania in the quartz form.", "warnings": ["Some of these results are doubtful; see the notes after them."], "dopant_density_in_1e14_per_cm2": 1.59, "segregation_energy_eV": {"from the interior of Si": {"r2SCAN": null, "HSE06": null}, "from the interior of SiO₂": {"r2SCAN": null, "HSE06": null}}, "potential_step_eV": {"r2SCAN": null, "HSE06": null}, "lowest_site_at_the_interface": {"relaxed_in": "r2SCAN", "place": "the first atomic layer of Si", "sort": "in place of Si", "height_over_the_boundary_A": -1.3, "neighbours": "2 Si at 2.51 to 2.57 Å", "replaces_atom": 108, "moved_off_that_site_A": 0.5, "an_atom_beside_it_bonds_to_one_beside_its_copy_in_the_next_cell": true, "largest_move_of_another_atom_A": 1.2}, "partition_energy_eV": {"inside SiO₂ less inside Si": {"r2SCAN": null, "HSE06": null}}, "at_a_lower_density_in_r2SCAN": {"dopant_density_in_1e14_per_cm2": 0.8, "segregation_energy_eV": {"from the interior of Si": -0.71, "from the interior of SiO₂": null}, "potential_step_eV": -0.01, "neighbours_at_the_interface": "3 Si at 2.56 to 2.87 Å"}, "over_all_sorts_of_site_in_r2SCAN": {"lowest_sort": {"at the interface": "in place of O", "inside Si": "in place of Si"}, "segregation_energy_eV": {"from the interior of Si": -2.59}, "potential_step_eV": -0.06}, "sites": [{"relaxed_in": "r2SCAN", "place": "the interior of Si", "sort": "in place of Si", "height_over_the_boundary_A": -14.7, "neighbours": "4 Si at 2.65 to 2.68 Å", "replaces_atom": 43, "counts_as_the_interface": false, "energy_eV": {"r2SCAN": 0.99, "HSE06": 1.2}}, {"relaxed_in": "r2SCAN", "place": "the fifth atomic layer of Si", "sort": "in place of Si", "height_over_the_boundary_A": -8.9, "neighbours": "4 Si at 2.64 to 2.70 Å", "replaces_atom": 25, "counts_as_the_interface": false, "energy_eV": {"r2SCAN": 1.02}, "raises_the_upper_ends_levels_against_the_lowers_by_eV": {"r2SCAN": -0.21}}, {"relaxed_in": "r2SCAN", "place": "the first atomic layer of Si", "sort": "in place of Si", "height_over_the_boundary_A": -1.3, "neighbours": "2 Si at 2.51 to 2.57 Å", "replaces_atom": 108, "moved_off_that_site_A": 0.5, "an_atom_beside_it_bonds_to_one_beside_its_copy_in_the_next_cell": true, "largest_move_of_another_atom_A": 1.2, "counts_as_the_interface": true, "energy_eV": {"r2SCAN": 0.0, "HSE06": 0.0}, "potential_step_eV": {"r2SCAN": null, "HSE06": null}}, {"relaxed_in": "r2SCAN", "place": "the first atomic layer of Si", "sort": "in place of Si", "height_over_the_boundary_A": -1.0, "neighbours": "3 Si at 2.53 to 2.65 Å", "replaces_atom": 6, "moved_off_that_site_A": 0.4, "largest_move_of_another_atom_A": 1.7, "counts_as_the_interface": true, "energy_eV": {"r2SCAN": 0.28}, "potential_step_eV": {"r2SCAN": 0.24}}, {"relaxed_in": "r2SCAN", "place": "the second atomic layer of Si", "sort": "in place of Si", "height_over_the_boundary_A": -0.8, "neighbours": "4 Si at 2.61 to 2.72 Å", "replaces_atom": 113, "counts_as_the_interface": true, "energy_eV": {"r2SCAN": 0.61}, "potential_step_eV": {"r2SCAN": -0.04}}, {"relaxed_in": "r2SCAN", "place": "the interface", "sort": "in place of Si", "height_over_the_boundary_A": 0.1, "neighbours": "3 Si at 2.56 to 2.78 Å", "replaces_atom": 112, "moved_off_that_site_A": 1.6, "counts_as_the_interface": true, "energy_eV": {"r2SCAN": 0.23}, "potential_step_eV": {"r2SCAN": -0.03}}, {"relaxed_in": "r2SCAN", "place": "the interface", "sort": "in place of O", "height_over_the_boundary_A": 0.8, "neighbours": "2 Si at 2.46 to 2.51 Å", "replaces_atom": 159, "moved_off_that_site_A": 1.0, "counts_as_the_interface": true, "energy_eV": {"r2SCAN": -1.59, "HSE06": -1.46}, "potential_step_eV": {"r2SCAN": -0.06, "HSE06": -0.06}}, {"relaxed_in": "r2SCAN", "place": "the interior of SiO₂", "sort": "in place of Si", "height_over_the_boundary_A": 7.7, "neighbours": "4 O at 1.87 to 2.01 Å", "replaces_atom": 4, "moved_off_that_site_A": 0.7, "largest_move_of_another_atom_A": 0.9, "counts_as_the_interface": false, "energy_eV": {"r2SCAN": 5.64, "HSE06": 5.77}, "raises_the_upper_ends_levels_against_the_lowers_by_eV": {"r2SCAN": -0.3}}, {"relaxed_in": "r2SCAN", "place": "the interior of SiO₂", "sort": "in place of O", "height_over_the_boundary_A": 8.3, "neighbours": "2 Si at 2.44 to 2.46 Å", "replaces_atom": 155, "moved_off_that_site_A": 1.1, "counts_as_the_interface": false, "energy_eV": {"r2SCAN": -0.63}}, {"relaxed_in": "r2SCAN", "place": "the interior of SiO₂", "sort": "in place of Si", "height_over_the_boundary_A": 9.8, "neighbours": "4 O at 1.89 to 2.03 Å", "replaces_atom": 3, "moved_off_that_site_A": 0.5, "largest_move_of_another_atom_A": 0.7, "counts_as_the_interface": false, "energy_eV": {"r2SCAN": 5.72}}], "change_in_an_electrons_potential_energy": {"about": "In r²SCAN, with the dopant on that lowest site: the median over the other atoms in slices of 4 Å, against the deep atoms of Si.", "height_over_the_boundary_A": [-29, -25, -21, -18, -14, -10, -6, -2, 2, 6, 10, 14], "eV": [0.0, 0.0, 0.0, 0.0, 0.0, 0.0, 0.0, 0.01, 0.05, 0.04, 0.03, 0.03]}, "why_null": ["For r²SCAN's segregation energy from Si, HSE06's segregation energy from Si, r²SCAN's shift, HSE06's shift and a shift in sites: a site's form may exist only in a dense sheet, and no wider cell bore it out.", "For r²SCAN's segregation energy from SiO₂, HSE06's segregation energy from SiO₂, r²SCAN's partition energy, HSE06's partition energy and the lower density's energy from SiO₂: such values for the interior of SiO₂ missed measurements by 2.5 eV or more, so the calculated energies in the oxide are given only in sites."], "structures": {"about": "Cartesian positions in Å, both relaxed in r²SCAN. The doped one has the lowest site at the interface, and began from PET-MAD's relaxed structure. Atoms count from 1.", "cell": [[6.668, 0.0, 0.0], [0.0, 9.4299, 0.0], [0.0, 0.0, 60.9979]], "boundary_z": 37.82, "held_atoms": [91, 92, 93, 94, 95, 96, 97, 98, 99, 100, 101, 102, 118, 120, 124, 126, 127, 128, 129, 130, 133, 145, 156, 165], "clean": ["Si 0.567 1.468 48.106", "Si 3.583 3.421 53.250", "Si 2.363 8.650 47.657", "Si 4.360 9.141 45.310", "Si 5.279 6.269 39.639", "Si 2.171 5.567 36.552", "Si 3.274 2.391 34.633", "Si 5.557 3.110 34.696", "Si 3.353 0.015 34.574", "Si 1.094 6.248 34.591", "Si 5.528 5.514 34.767", "Si 1.155 8.598 34.629", "Si 2.209 3.135 32.686", "Si 4.441 6.265 32.781", "Si 4.466 8.627 32.688", "Si 2.220 5.480 32.687", "Si 0.011 0.001 32.736", "Si 6.649 2.363 32.731", "Si 5.549 5.493 30.831", "Si 5.548 3.136 30.798", "Si 1.115 8.644 30.801", "Si 1.103 6.286 30.785", "Si 3.342 9.411 30.773", "Si 3.331 2.338 30.779", "Si 4.442 6.275 28.891", "Si 4.449 8.631 28.855", "Si 0.001 9.424 28.873", "Si 2.218 3.134 28.862", "Si 2.218 5.494 28.866", "Si 6.663 2.351 28.872", "Si 3.331 2.349 26.940", "Si 5.553 3.135 26.946", "Si 3.334 9.421 26.936", "Si 1.108 6.279 26.943", "Si 5.553 5.492 26.959", "Si 1.111 8.637 26.946", "Si 2.220 3.136 25.016", "Si 4.443 6.279 25.029", "Si 4.444 8.636 25.014", "Si 2.220 5.494 25.019", "Si 6.666 9.423 25.021", "Si 6.665 2.350 25.020", "Si 5.554 5.494 23.101", "Si 5.554 3.136 23.095", "Si 1.110 8.638 23.095", "Si 1.109 6.280 23.094", "Si 3.332 9.423 23.091", "Si 3.332 2.350 23.093", "Si 4.443 6.280 21.173", "Si 4.444 8.638 21.168", "Si 6.666 9.424 21.170", "Si 2.221 3.137 21.169", "Si 2.220 5.495 21.170", "Si 6.666 2.352 21.170", "Si 3.332 2.352 19.244", "Si 5.555 3.138 19.245", "Si 3.332 9.424 19.244", "Si 1.109 6.282 19.245", "Si 5.555 5.495 19.247", "Si 1.110 8.639 19.245", "Si 2.221 3.139 17.319", "Si 4.444 6.282 17.321", "Si 4.444 8.639 17.319", "Si 2.221 5.496 17.320", "Si 6.666 9.426 17.320", "Si 6.666 2.353 17.320", "Si 5.555 5.497 15.396", "Si 5.555 3.140 15.395", "Si 1.110 8.640 15.395", "Si 1.110 6.283 15.395", "Si 3.333 9.426 15.395", "Si 3.333 2.354 15.395", "Si 4.444 6.284 13.471", "Si 4.444 8.641 13.470", "Si 6.667 9.427 13.471", "Si 2.222 3.140 13.470", "Si 2.222 5.498 13.471", "Si 6.667 2.355 13.471", "Si 3.334 2.355 11.547", "Si 5.555 3.142 11.547", "Si 3.333 9.428 11.547", "Si 1.110 6.285 11.547", "Si 5.556 5.499 11.547", "Si 1.111 8.642 11.547", "Si 2.221 3.143 9.626", "Si 4.444 6.286 9.626", "Si 4.446 8.642 9.626", "Si 2.223 5.499 9.626", "Si 6.666 9.430 9.626", "Si 0.001 2.356 9.626", "Si 5.557 5.501 7.713", "Si 5.557 3.143 7.713", "Si 1.111 8.644 7.713", "Si 1.111 6.287 7.713", "Si 3.334 0.000 7.713", "Si 3.334 2.357 7.713", "H 4.857 5.996 6.500", "H 6.257 2.648 6.500", "H 0.411 9.139 6.500", "H 1.811 5.792 6.500", "H 4.034 8.935 6.500", "H 2.634 2.852 6.500", "Si 6.418 1.852 45.154", "Si 0.259 4.402 48.715", "Si 2.346 7.737 43.420", "Si 0.923 7.784 38.429", "Si 4.346 6.399 36.691", "Si 4.501 8.812 36.525", "Si 3.590 4.908 43.981", "Si 5.688 4.008 41.790", "Si 1.596 2.778 43.025", "Si 2.206 3.159 36.647", "Si 0.143 9.240 36.651", "Si 5.937 0.711 50.585", "Si 6.625 2.201 36.651", "Si 3.734 1.757 40.960", "Si 3.093 8.274 40.574", "Si 1.174 1.818 52.686", "Si 0.315 7.496 45.558", "Si 0.372 7.428 51.647", "Si 2.491 6.385 49.655", "Si 5.752 4.823 45.959", "Si 5.042 5.104 50.980", "Si 3.822 0.589 52.675", "Si 3.871 2.070 37.960", "H 0.418 1.732 53.941", "H 3.541 4.177 54.505", "H 4.339 8.832 53.365", "H 0.593 7.793 53.045", "O 2.201 0.548 52.576", "O 5.015 1.116 44.850", "O 0.981 3.002 48.362", "O 2.069 3.185 52.666", "O 5.935 1.126 49.021", "O 5.844 4.786 47.569", "O 6.095 4.271 50.087", "O 3.858 0.455 37.638", "O 2.616 3.622 43.957", "O 5.730 4.968 40.485", "O 2.706 6.184 43.600", "O 0.297 1.226 46.535", "O 1.432 5.500 48.815", "O 6.576 8.674 50.731", "O 1.759 0.462 48.503", "O 5.826 6.357 51.617", "O 5.037 2.548 41.501", "O 6.431 7.404 39.507", "O 0.169 1.768 51.427", "O 3.801 5.553 50.061", "O 0.154 5.900 45.423", "O 2.452 1.995 41.908", "O 3.427 9.274 46.617", "O 2.141 8.436 39.276", "O 6.182 3.418 45.329", "O 4.240 5.125 45.458", "O 4.500 4.187 52.180", "O 5.511 8.101 45.724", "O 1.756 6.862 51.020", "O 5.438 2.569 37.777", "O 0.974 8.060 44.201", "O 3.535 8.634 44.030", "O 4.030 6.973 40.387", "O 2.147 8.062 41.863", "O 1.219 7.853 46.839", "O 4.214 1.937 53.514", "O 4.800 4.745 42.921", "O 0.532 3.767 42.305", "O 4.002 0.166 40.816", "O 3.408 2.334 39.487", "O 2.989 7.616 48.728", "O 1.357 6.344 37.779", "O 4.891 5.794 38.137", "O 4.431 0.701 51.171", "O 0.819 1.691 43.951"], "doped": ["Si 0.607 1.476 48.119", "Si 3.583 3.422 53.251", "Si 2.426 8.671 47.693", "Si 4.435 9.173 45.374", "Si 5.271 6.243 39.523", "Si 2.079 5.672 36.378", "Si 3.108 2.433 34.559", "Si 5.419 3.038 34.514", "Si 3.292 0.042 34.400", "Si 1.019 6.379 34.462", "Si 5.538 5.393 34.606", "Si 1.099 8.727 34.636", "Si 2.110 3.167 32.580", "Si 4.396 6.283 32.694", "Si 4.463 8.657 32.570", "Si 2.163 5.528 32.595", "Si 0.002 0.029 32.658", "Si 6.565 2.359 32.574", "Si 5.500 5.523 30.730", "Si 5.472 3.167 30.667", "Si 1.092 8.656 30.719", "Si 1.062 6.302 30.675", "Si 3.316 9.434 30.663", "Si 3.259 2.367 30.677", "Si 4.399 6.301 28.785", "Si 4.415 8.657 28.742", "Si -0.031 9.444 28.786", "Si 2.163 3.154 28.750", "Si 2.175 5.512 28.757", "Si 6.608 2.373 28.757", "Si 3.286 2.369 26.830", "Si 5.508 3.155 26.829", "Si 3.300 9.442 26.824", "Si 1.070 6.300 26.834", "Si 5.514 5.513 26.854", "Si 1.076 8.659 26.850", "Si 2.182 3.156 24.905", "Si 4.409 6.297 24.920", "Si 4.412 8.654 24.904", "Si 2.184 5.514 24.910", "Si 6.635 9.441 24.918", "Si 6.627 2.369 24.908", "Si 5.523 5.511 22.992", "Si 5.522 3.153 22.981", "Si 1.079 8.655 22.990", "Si 1.079 6.298 22.984", "Si 3.303 9.440 22.980", "Si 3.299 2.368 22.982", "Si 4.417 6.295 21.062", "Si 4.417 8.653 21.057", "Si 6.640 9.439 21.061", "Si 2.193 3.153 21.056", "Si 2.193 5.510 21.060", "Si 6.638 2.367 21.058", "Si 3.309 2.365 19.132", "Si 5.532 3.151 19.131", "Si 3.310 9.438 19.131", "Si 1.087 6.295 19.132", "Si 5.532 5.509 19.136", "Si 1.087 8.652 19.136", "Si 2.202 3.150 17.205", "Si 4.425 6.293 17.208", "Si 4.425 8.651 17.207", "Si 2.202 5.508 17.208", "Si 6.648 9.436 17.208", "Si 6.647 2.364 17.207", "Si 5.540 5.506 15.283", "Si 5.541 3.148 15.280", "Si 1.095 8.650 15.283", "Si 1.096 6.292 15.281", "Si 3.318 9.435 15.280", "Si 3.317 2.363 15.281", "Si 4.434 6.290 13.356", "Si 4.433 8.648 13.356", "Si 6.656 9.434 13.355", "Si 2.211 3.147 13.355", "Si 2.210 5.505 13.357", "Si 6.655 2.361 13.356", "Si 3.326 2.360 11.432", "Si 5.548 3.146 11.431", "Si 3.326 9.433 11.431", "Si 1.103 6.289 11.431", "Si 5.549 5.503 11.433", "Si 1.104 8.646 11.432", "Si 2.218 3.145 9.508", "Si 4.441 6.288 9.509", "Si 4.442 8.644 9.511", "Si 2.220 5.501 9.510", "Si 6.663 9.431 9.509", "Si -0.003 2.358 9.511", "Si 5.557 5.501 7.595", "Si 5.557 3.143 7.595", "Si 1.111 8.644 7.595", "Si 1.111 6.287 7.595", "Si 3.334 0.000 7.595", "Si 3.334 2.357 7.595", "H 4.857 5.996 6.383", "H 6.257 2.648 6.383", "H 0.411 9.139 6.383", "H 1.811 5.792 6.383", "H 4.034 8.935 6.383", "H 2.634 2.852 6.383", "Si 6.497 1.860 45.158", "Si 0.270 4.410 48.712", "Si 2.442 7.751 43.455", "Si 0.953 7.825 38.382", "Si 4.358 6.092 36.511", "Te 4.702 8.571 36.354", "Si 3.646 4.878 43.912", "Si 5.713 3.983 41.665", "Si 1.621 2.742 42.970", "Si 1.838 3.379 36.469", "Si 0.964 9.650 36.862", "Si 5.943 0.711 50.581", "Si 6.288 2.176 36.539", "Si 3.693 1.767 40.819", "Si 3.161 8.256 40.563", "Si 1.174 1.818 52.686", "Si 0.391 7.515 45.573", "Si 0.372 7.428 51.647", "Si 2.497 6.387 49.667", "Si 5.816 4.818 45.937", "Si 5.044 5.102 50.980", "Si 3.822 0.589 52.675", "Si 3.272 2.196 37.817", "H 0.418 1.732 53.941", "H 3.541 4.177 54.505", "H 4.339 8.833 53.365", "H 0.593 7.793 53.045", "O 2.201 0.548 52.576", "O 5.068 1.155 44.897", "O 1.007 3.012 48.382", "O 2.069 3.185 52.666", "O 5.959 1.126 49.015", "O 5.864 4.776 47.550", "O 6.098 4.278 50.079", "O 2.452 0.823 37.394", "O 2.621 3.633 43.880", "O 5.804 4.983 40.388", "O 2.803 6.194 43.579", "O 0.382 1.237 46.539", "O 1.431 5.523 48.811", "O 6.581 8.673 50.728", "O 1.794 0.471 48.536", "O 5.826 6.357 51.617", "O 5.022 2.571 41.266", "O 6.355 7.424 39.313", "O 0.171 1.769 51.426", "O 3.797 5.537 50.064", "O 0.203 5.924 45.435", "O 2.508 1.926 41.902", "O 3.518 9.307 46.692", "O 2.123 8.339 39.353", "O 6.319 3.435 45.316", "O 4.313 5.065 45.386", "O 4.500 4.187 52.180", "O 5.602 8.145 45.769", "O 1.759 6.856 51.032", "O 4.906 2.246 37.495", "O 1.048 8.055 44.205", "O 3.608 8.639 44.112", "O 4.069 6.935 40.352", "O 2.291 8.120 41.908", "O 1.316 7.866 46.838", "O 4.214 1.937 53.514", "O 4.831 4.685 42.825", "O 0.540 3.678 42.202", "O 4.038 0.191 40.634", "O 3.160 2.381 39.423", "O 3.024 7.627 48.769", "O 1.362 6.423 37.660", "O 4.840 5.693 38.044", "O 4.437 0.701 51.170", "O 0.862 1.668 43.928"]}, "notes_on_the_results": {"warnings": ["At the interface r²SCAN puts Te 1.59 eV lower in place of O, so the main values aren't those of its lowest site.", "At the interface, the listed site with Te in place of Si and an r²SCAN energy of +0.23 eV is lower in energy than the main one in the wider cell, and the lower density's values take it. In r²SCAN the main site lies 1.0 eV higher there than in the small cell, so its low energy may be only the dense sheet's. Another site, which wasn't tried there, nearly ties with the one that is taken and has a very different shift, so the lower density's shift hangs on that choice.", "On one or more of the main sites, an atom beside Te bonds to one beside its copy in the next cell. A lone dopant may not be able to take that form, so any values at the lower density are the better guide."]}, "run_times": ["r²SCAN relaxation in our DFT code, 62 runs (174 to 348 atoms): 93 to 1,225 s each on 16 vCPUs (AMD EPYC, Intel Xeon).", "search of the dopant's sites with the learned potential PET-MAD (174 atoms): 973 s on 16 vCPUs (AMD EPYC).", "r²SCAN single point in our DFT code, 32 runs (2 to 348 atoms): 4 to 461 s each on 16 vCPUs (AMD EPYC, Intel Xeon).", "HSE06 single point in our DFT code, 5 runs (174 atoms): 140 to 162 s each on 32 vCPUs (AMD EPYC).", "HSE06 single point in our DFT code, 7 runs (2 to 174 atoms): 7 to 146 s each on 16 vCPUs (AMD EPYC).", "r²SCAN band edges of a bulk crystal in our DFT code, 2 runs (2 atoms): 4 to 5 s each on 16 vCPUs (AMD EPYC).", "HSE06 band edges of a bulk crystal in our DFT code (2 atoms): 6 s on 16 vCPUs (AMD EPYC)."]}